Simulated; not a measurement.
{"formula": "KCuMn2Br8", "space_group": "P-3", "property": "electric field gradients and quadrupole couplings", "method": {"name": "r²SCAN+U+rVV10 (U = 1.7 eV on Mn)", "program": "dft", "known_error": "In our tests on 74 crystals, none a known magnet or with a U, 83 quadrupole couplings lay typically 10% from the measured ones, but small ones can be far off, and in four salts with nearly degenerate d orbitals Fe's Mössbauer splittings were mostly 1.6 to 3 times too large."}, "notes": ["The gradients are for atoms at rest. Vzz is the tensor's principal value of largest size. A coupling is the size of eQVzz/h, for the isotope's tabulated quadrupole moment Q (Stone, IAEA, INDC(NDS)-0833, 2021). A site's number counts its element's sites in the structure's order.", "The gradients are those of the magnetic state, whose order, uneven filling of the orbitals or slight distortion can give a site a gradient or an asymmetry that the structure's symmetry forbids. Where it makes a site's atoms differ, the largest is given. An NQR line leaves out the hyperfine field of that order, which would split it.", "The remaining notes are on the crystal's structure and ground state.", "r²SCAN binds monovalent Cu in halides too weakly against divalent Cu and the metal, by 0.3 to 0.5 eV for each Cu atom in our tests against measurement. So it makes the real CuCl, CuBr and CuI unstable, and halides with less Cu too stable.", "r²SCAN+U+rVV10 can choose the wrong magnetic order, or give one to a crystal that really has none."], "caution": "The crystal's structure or ground state is in some doubt; see the notes after the results.", "structure": {"cell": {"a": 6.611, "c": 8.999}, "sites": [["K", "1a", 0, 0, 0], ["Cu", "1b", 0, 0, 0.5], ["Mn", "2d", "1/3", "2/3", 0.2699], ["Br", "2d", "1/3", "2/3", -0.0012], ["Br", "6g", -0.0288, 0.2924, 0.3343]], "relaxed_in": "r²SCAN+U+rVV10 (U = 1.7 eV on Mn)", "starting_structure": "a calculated one from the Alexandria database"}, "values": {"sites": {"K": {"Vzz_1e21_V_per_m2": -0.03}, "Cu": {"Vzz_1e21_V_per_m2": -0.44, "asymmetry": 0.0, "Vzz_axis": "along c", "isotope": "63Cu", "quadrupole_coupling_size_MHz": 2.31, "highest_NQR_line_MHz": 1.16}, "Mn": {"Vzz_1e21_V_per_m2": -0.64, "asymmetry": 0.0, "isotope": "55Mn", "quadrupole_coupling_size_MHz": 5.07, "highest_NQR_line_MHz": 1.52}, "Br1": {"Vzz_1e21_V_per_m2": 19.6, "asymmetry": 0.0, "isotope": "79Br", "quadrupole_coupling_size_MHz": 146, "highest_NQR_line_MHz": 73.1}, "Br2": {"Vzz_1e21_V_per_m2": 28.8, "asymmetry": 0.64, "isotope": "79Br", "quadrupole_coupling_size_MHz": 215, "highest_NQR_line_MHz": 115}}}, "ground_state": {"method": "r²SCAN+U+rVV10", "program": "dft", "energy_above_hull_meV_per_atom": 100, "magnetic_order": "ferrimagnetic"}, "notes_on_the_results": {"notes": ["By Löwdin's projections, Cu's d orbitals hold 9.43 electrons, and dxy + dx²−y² − (dxz + dyz)/2 − dz² is 0.00, with z along the axis of Vzz. These counts move charge from anions to cations, so they compare only between sites with like neighbours, and to about 0.03 electron. A positive imbalance makes Vzz more positive, but uneven p orbitals, which aren't counted, often outweigh it.", "At K, Mn, Br1 and Br2, a coarser mesh of k-points may change the gradient by up to a quarter, or by 0.04 × 10²¹ V/m² where it is small.", "At K the asymmetry comes out as 0.00, and 39K's coupling and highest NQR line as 0.043 and 0.021 MHz. Only Vzz is given as a value, and it shows only that the gradient is near zero, since in a metal so small a one may be mostly the k-mesh's noise.", "The remaining notes are on the crystal's structure and ground state.", "The Mn ions lie on a symmetry axis and, by a rough count from the net moment, may have their d level partly filled, and no run started from a Jahn–Teller distortion that alternates from ion to ion. So r²SCAN+U+rVV10 could have missed a gap that needs such a distortion, or an order of the orbitals or charges.", "The electrons with a U may settle in several states, and this is the lowest that a search found in this cell.", "The crystal comes out as a metal with its U, which suits insulators: a U favours moments, and an order of charges or orbitals that would open a gap can be missed."]}, "run_times": {"this_property": ["r²SCAN+U+rVV10 single point with electric field gradients, 2 runs (12 atoms, spin-polarised): 59 s (288 k-points) and 66 s (648 k-points) on 16 vCPUs (Intel Xeon).", "r²SCAN+U+rVV10 single point (12 atoms, 288 k-points, spin-polarised): 57 s on 16 vCPUs (Intel Xeon).", "Together these used 49 vCPU-minutes."]}}